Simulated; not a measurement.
{"formula": "Sr2RhIrGa4", "space_group": "Amm2", "property": "orbital make-up of the electronic states", "method": {"name": "r²SCAN, with Löwdin's projections of the states", "program": "our DFT code", "known_error": "In our tests on 61 crystals, our DFT code and VASP agreed within 0.05 eV on a centre and 1 point on a share nine times in ten, but another choice of orbitals often changes a share by 10 to 60% of itself, and typically moves a centre by 0.1 eV, or by 0.3 for an early metal's d and 0.7 for a metal's p."}, "notes": ["Our DFT code projects the states on free atoms' orbitals, made orthogonal by Löwdin's method, and our own script averages over energy, so counts and shares are approximate.", "A shell's centre is the mean energy of the middle 80% of its filled states, over all its element's atoms, and its marks are the means around their 10% and 90% points. Its count includes its share of the bonds, so a formally empty shell has one too.", "Energies are from the Fermi level, and states are counted down to −12 eV, or −17 for Ga 4s and Ga 4p. A shell may have gaps between its marks, so its centre is a mean and needn't be a level. Weight in a distant band can pull a mark far out, and the centre too.", "Densities of states are of both spins, and are converged to about 5%, except beside narrow peaks and in dips. Those at the Fermi level are averaged over about 0.1 eV, so beside a steep edge they take in its tail.", "The rest of the states lies in shells that aren't named, such as most elements' outer s, or in no orbital, as between the atoms. Most metals' empty p shells aren't projected on, so their neighbours' counts and shares take in part of that weight.", "The empty d shell of Sr is projected on for the shares, and not for the counts.", "The d shell of Sr is wide enough to take in part of the neighbours' states, so its weight at the Fermi level can be too high.", "These states are calculated without spin–orbit coupling, which would split Ir 5d."], "structure": {"cell": {"a": 7.284, "b": 4.17, "c": 11.255}, "sites": [["Sr", "2a", 0, 0, 0], ["Sr", "2b", 0.5, 0, 0.1082], ["Rh", "2a", 0, 0, 0.2694], ["Ir", "2b", 0.5, 0, 0.8368], ["Ga", "4c", 0.1915, 0, 0.7281], ["Ga", "4c", 0.3072, 0, 0.3786]], "relaxed_in": "r²SCAN", "starting_structure": "a calculated one from the Open Quantum Materials Database"}, "values": {"filled_shells": {"Rh 4d": {"electrons_per_atom": 8.5, "centre_eV": -2.43, "lower_mark_eV": -4.2, "upper_mark_eV": -1.1}, "Ir 5d": {"electrons_per_atom": 8.2, "centre_eV": -2.61, "lower_mark_eV": -4.6, "upper_mark_eV": -1.1}, "Ga 4s": {"electrons_per_atom": 1.2, "centre_eV": -6.49, "lower_mark_eV": -9.0, "upper_mark_eV": -2.1}, "Ga 4p": {"electrons_per_atom": 2.3, "centre_eV": -2.86, "lower_mark_eV": -6.9, "upper_mark_eV": -0.4}}, "states_at_the_fermi_level_per_eV_per_atom": 0.47, "mean_states_per_eV_per_atom_in_ranges_from_the_fermi_level": {"−1.5 to 0 eV": 0.54, "−0.3 to 0 eV": 0.46, "0 to 0.3 eV": 0.48, "0 to 1.5 eV": 0.41}, "shares_at_the_fermi_level_percent": {"Ga 4p": 44, "Sr 4d": 18, "Ir 5d": 14, "Rh 4d": 12, "Ga 4s": 5, "the rest": 6}, "states_at_the_fermi_level_per_eV_per_atom_of_its_element": {"Sr 4d": 0.35, "Rh 4d": 0.47, "Ir 5d": 0.52, "Ga 4s": 0.052, "Ga 4p": 0.41}}, "ground_state": {"method": "r²SCAN", "program": "our DFT code", "energy_above_hull_meV_per_atom": 44, "magnetic_order": "none"}, "notes_on_the_results": {"notes": ["Within 1.5 eV of the Fermi level the density of states, per eV and atom and averaged over about 0.1 eV, is highest (0.66) at −0.75 eV. Within 1.5 eV of the Fermi level it is lowest (0.33) at the upper end of that range."]}, "run_times": {"this_property": ["Our DFT code, r²SCAN single point with density of states, 2 runs (8 atoms, 405 k-points, 2,601-point k-mesh for the density of states): 52 to 54 s each on 16 vCPUs (AMD EPYC).", "Of these, the runs added for the analysis of the shells (methods run: r²SCAN) used 14 vCPU-minutes.", "Of these, the runs added for the analysis of the Fermi level (methods run: r²SCAN) used 14 vCPU-minutes.", "A calculation may also rest on runs that weren't added for it."]}}